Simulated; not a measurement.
{"subject": "Diffusion of one Ta adatom on bare CoSi₂(111), ending in a Si–Co–Si trilayer", "series": ["Adatoms on bare CoSi₂(111), ending in a Si–Co–Si trilayer, in which the adatom changes", "Ta adatoms on bare faces of compounds and semiconductors, in which the substrate changes"], "substrate": "The cell has Co₂₇Si₅₄ and one adatom, in 11.26 × 11.26 Å at 120°, and is 23.1 Å high. The slab was cut from the bulk crystal, with 3 Si–Co–Si trilayers. The lowest is held at the bulk's places. Its lattice constants are r²SCAN+rVV10's. The clean slab was relaxed in each semilocal method, also from one random shake, which found nothing lower by over 0.02 eV.", "method": {"r²SCAN+rVV10": "Plane-wave PAW in the DFT code, with a cutoff of 510 eV (the middle of a smooth one), 3 × 3 k-points centred on Γ, Gaussian smearing of 0.15 eV extrapolated to zero, and a dipole correction. Spin is collinear, with a free moment. Each site and saddle is converged to 0.03 eV/Å on DFT's own forces, and each saddle's DFT curvature along its path is negative or nearly zero, unless a doubt says otherwise. Forces had an SCF tolerance of 1e-6 eV an atom, which is looser than the default. Each energy had the default, and the program's search for lower electronic states.", "rev-vdW-DF2": "Converged in the same way in the same cell, with a cutoff of 420 eV. Its points began at r²SCAN+rVV10's, and it had no search of its own for other sites or paths.", "RPBE": "Converged in the same way in the same cell, with a cutoff of 420 eV. Its points began at r²SCAN+rVV10's, and it had no search of its own for other sites or paths.", "search": "The learned potential PET-OMat-S v1.0.0, corrected to this case's 14 r²SCAN+rVV10 points, proposed the structures. From 7 unlike places it found 2 sites and traced 2 paths between sites. Exchange with the surface's atoms isn't covered. Every energy here is DFT's, but which sites a saddle joins, and the stability of each point in other directions, rest on that corrected potential.", "left_out": "The energies have no zero-point or thermal part, and no spin–orbit coupling. The cell is neutral, and the surface has no defects but those named."}, "known_errors": ["Against 87 measured barriers on flat faces, mostly of metals, r²SCAN+rVV10's median error is 26% (0.08 eV), more often too high than too low, which misses our mark of 20%. Between cases that share an adatom or a substrate and differ by over 0.1 eV, it has the right order in 169 of 186 pairs, with a mean error of 47% of the mean difference. The measurements have errors too, and those of different laboratories sometimes differ severalfold. Only 9 of them aren't on metals (Ge(001), Si(001), TiO2(110), graphene), and there the median error is 31% (0.09 eV), or 26% in PBEsol.", "Against 26 measured adsorption energies of metal atoms, nearly all on metals, r²SCAN+rVV10's median error is 26% (0.53 eV; always guessing the measured median gives 15%), and it binds too strongly in 21. That misses our mark of 10%.", "A harder search from other starts, begun on another potential, was made for 19 random cases of this sort (4 slower ones, on the less symmetric faces above all, had not ended, and may do worse). It changed 1 of 18 barriers by over 0.03 eV (+0.12 eV), and 3 more had a value in only one of the searches. Rearranged structures are only met by chance, and it met one over 0.1 eV below the usual search's lowest in 4 of those cases. In one its lowest site was 0.1 eV (3%) lower.", "Thicker or wider slabs of this sort weren't tried with an adatom."], "meanings": "An adsorption energy is from the clean slab and the free atom, and is negative where the atom binds. A barrier for hopping is the highest saddle on the lowest route that was found from the adatom's lowest site to a copy of it, less that site's energy. A structure counts as rearranged, and not as a site, if an atom of the slab has left its place, or if the adatom lies over 2 Å below where it would touch the slab from above (by covalent radii).", "energies_eV": {"barrier for hopping, in the easiest direction": {"r²SCAN+rVV10": 2.549, "rev-vdW-DF2": 2.236, "RPBE": 2.333}, "adsorption energy": {"r²SCAN+rVV10": -8.658, "rev-vdW-DF2": -8.166, "RPBE": -7.509}}, "agreement_between_methods": ["The barrier for hopping spans 0.313 eV among these 3 methods, or 13% of their mean size.", "The adsorption energy spans 1.149 eV among these 3 methods, or 14% of their mean size.", "They agree on the sign of each energy that more than one of them gives."], "rates_per_second": {"about": "At 25, 100, 250 and 400 °C, for crossing one copy of that saddle from the site that its barrier counts from, by transition-state theory with no tunnelling or recrossing. Every method takes r²SCAN+rVV10's prefactors, which treat the adatom alone, on a held slab, as a quantum harmonic oscillator. The prefactors haven't been checked against measurements, and an error of 0.1 eV in a barrier changes a rate 49-fold at 25 °C and 5.6-fold at 400 °C.", "hopping, in the easiest direction": {"prefactor": "5.0e12, 4.9e12, 4.9e12, 4.9e12 (from vibrations of 4.5, 4.5 and 4.8 THz at the site, and 3.9 and 5.1 THz across the saddle)", "r²SCAN+rVV10": "4.1e-31, 1.8e-22, 1.4e-12, 4.0e-7", "rev-vdW-DF2": "7.9e-26, 3.1e-18, 1.4e-9, 8.8e-5", "RPBE": "1.8e-27, 1.5e-19, 1.6e-10, 1.7e-5", "fastest_over_slowest": "2.0e5, 1.7e4, 1.0e3, 2.2e2"}}, "routes_in_r²SCAN+rVV10": {"barrier for hopping, in the easiest direction": "Routes of this height span the whole plane. On the corrected potential one of them has 2 moves, of 2.2 and 2.2 Å, and advances by (-1.9, 3.2) Å."}, "sites_and_saddles_in_r²SCAN+rVV10": {"lowest site": {"nearest_neighbours_A": "1 Si at 2.48, 3 Si at 2.49, 3 Co at 2.56", "height_over_the_clean_slab's_outermost_atom_A": 0.87, "most_displaced_atom_of_the_slab": "Si, by 0.30 Å", "adatom's_Bader_charge_e": 1.01, "adatom's_Hirshfeld_moment_muB": 0.0, "change_in_the_work_function_eV": -0.75, "atoms_around_the_adatom_A": "Ta 0.00 0.00 0.00; Si 0.00 0.00 -2.48; Si 2.08 1.20 -0.68; Si -2.08 1.20 -0.68; Si 0.00 -2.40 -0.68; Co 0.00 2.12 -1.45; Co 1.83 -1.06 -1.45; Co -1.83 -1.06 -1.45"}, "saddle of the hop": {"energy_over_the_lowest_site_eV": 2.549, "nearest_neighbours_A": "1 Co at 2.17, 2 Si at 2.48", "height_over_the_clean_slab's_outermost_atom_A": 1.3, "most_displaced_atom_of_the_slab": "Si, by 0.18 Å", "adatom's_Bader_charge_e": 0.79, "adatom's_Hirshfeld_moment_muB": 0.66, "cell's_moment_muB": 0.48, "change_in_the_work_function_eV": -0.9, "adatom's_rough_share_of_the_motion_along_the_path": 0.84, "atoms_around_the_adatom_A": "Ta 0.00 0.00 0.00; Co 0.00 0.72 -2.05; Si 2.06 -0.41 -1.31; Si -2.06 -0.41 -1.31; Si 0.00 2.85 -1.20; Si 0.00 -1.47 -2.81; Co 1.84 -2.55 -1.94; Co -1.84 -2.55 -1.94; Si -1.89 1.80 -2.79; Si 1.89 1.80 -2.79; Si 0.00 -3.69 -1.30"}, "other site 1": {"energy_over_the_lowest_site_eV": 2.186, "nearest_neighbours_A": "1 Co at 2.15", "height_over_the_clean_slab's_outermost_atom_A": 1.3, "most_displaced_atom_of_the_slab": "Si, by 0.22 Å", "adatom's_Bader_charge_e": 0.84, "adatom's_Hirshfeld_moment_muB": 0.0, "change_in_the_work_function_eV": -1.02, "atoms_around_the_adatom_A": "Ta 0.00 0.00 0.00; Co 0.00 0.00 -2.15; Si 1.93 -1.12 -1.26; Si 0.00 2.23 -1.26; Si -1.94 -1.12 -1.25; Si 1.89 1.09 -2.80; Si 0.00 -2.19 -2.80; Si -1.89 1.09 -2.80"}}, "clean_surface": {"work_function_eV": {"r²SCAN+rVV10": 5.36, "rev-vdW-DF2": 5.28, "RPBE": 5.04}}, "free_atom": {"moment_muB": {"r²SCAN+rVV10": 3.0, "rev-vdW-DF2": 3.0, "RPBE": 3.0}}, "run_times": ["r²SCAN+rVV10 relaxation of a clean slab (81 atoms): 831 s on 16 vCPUs (AMD EPYC).", "search for sites and paths on the learned potential PET-OMat-S v1.0.0 (82 atoms): 132 s on 8 vCPUs (AMD EPYC).", "r²SCAN+rVV10 single points that steer the search in the DFT code, 3 runs (82 atoms): 11 to 19 s each on one H100.", "search for sites and paths on the learned potential PET-OMat-S v1.0.0, corrected to the DFT points so far, 3 runs (82 atoms): 108 to 204 s each on 8 vCPUs (AMD EPYC).", "r²SCAN+rVV10 points that settle a minimum, and its search for lower states, in the DFT code, 2 runs (82 atoms): 39 to 41 s each on one H100.", "r²SCAN+rVV10 points that settle a saddle, and its search for lower states, in the DFT code (82 atoms): 41 s on one H100.", "r²SCAN+rVV10 single point of a clean slab, with the search for lower states, in the DFT code (81 atoms): 349 s on 16 vCPUs (AMD EPYC).", "r²SCAN+rVV10 states of a free atom in the DFT code (1 atoms): 64 s on 8 vCPUs (AMD EPYC).", "r²SCAN+rVV10 single points for the adatom's vibrations in the DFT code, 2 runs (82 atoms): 21 to 36 s each on one H100.", "rev-vdW-DF2 relaxation of a clean slab, 2 runs (81 atoms): 42 to 301 s each on 16 vCPUs (AMD EPYC).", "rev-vdW-DF2 single point of a clean slab, with the search for lower states, in the DFT code (81 atoms): 312 s on 16 vCPUs (AMD EPYC).", "rev-vdW-DF2 states of a free atom in the DFT code (1 atoms): 31 s on 8 vCPUs (AMD EPYC).", "rev-vdW-DF2 points that settle a minimum, and its search for lower states, in the DFT code (82 atoms): 27 s on one H100.", "rev-vdW-DF2 points that settle a saddle, and its search for lower states, in the DFT code (82 atoms): 64 s on one H100.", "RPBE relaxation of a clean slab, 2 runs (81 atoms): 31 to 265 s each on 16 vCPUs (AMD EPYC, Intel Xeon).", "RPBE single point of a clean slab, with the search for lower states, in the DFT code (81 atoms): 216 s on 16 vCPUs (AMD EPYC).", "RPBE states of a free atom in the DFT code (1 atoms): 17 s on 8 vCPUs (AMD EPYC).", "RPBE points that settle a minimum, and its search for lower states, in the DFT code (82 atoms): 27 s on one H100.", "RPBE points that settle a saddle, and its search for lower states, in the DFT code (82 atoms): 38 s on one H100."]}